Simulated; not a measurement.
{"formula": "Nb3Se2S4", "space_group": "P3m1", "property": "Bader charges", "method": {"name": "r²SCAN+rVV10, with Bader's analysis of the density", "program": "our DFT code", "known_error": "In our tests on over 100 crystals, our DFT code's and VASP's mean charges of an element differed by 0.01 e in the median, and by about 0.3 e at most, in perchlorates, where our DFT code's match a calculation with all the electrons."}, "notes": ["Sites are numbered by element in the order of the structure's list, and are given only where an element's atoms differ by 0.05 e or more.", "A Bader charge is not an oxidation state: in a salt it's usually smaller, and in an alloy it also counts how the atoms share the space.", "Our own script averages the atoms' charges, and gives any maximum of the density on a bond between two like atoms of a non-metal or metalloid to those atoms.", "Electrons between the atoms, as in an electride, count as an atom's unless the density has a maximum there.", "The remaining notes are on the crystal's structure and ground state.", "r²SCAN+rVV10 can give a metal moments that are too large, or that the real one lacks, and can choose the wrong order."], "caution": "The crystal's structure or ground state is in some doubt; see the notes after the results.", "values": {"mean_charges_e": {"Nb": 1.67, "Se": -0.73, "S": -0.88}, "charges_of_unlike_sites_e": {"Nb1": 1.5, "Nb2": 1.75, "Nb3": 1.75}, "mean_basin_volumes_Å3": {"Nb": 13.0, "Se": 27.0, "S": 24.6}}, "structure": {"cell": {"a": 3.384, "c": 19.312}, "sites": [["Nb", "1a", 0, 0, 0], ["Nb", "1a", 0, 0, 0.3546], ["Nb", "1b", "1/3", "2/3", 0.6712], ["Se", "1b", "1/3", "2/3", 0.0879], ["Se", "1b", "1/3", "2/3", 0.9121], ["S", "1a", 0, 0, 0.5912], ["S", "1a", 0, 0, 0.7515], ["S", "1b", "1/3", "2/3", 0.2744], ["S", "1b", "1/3", "2/3", 0.4346]], "relaxed_in": "r²SCAN+rVV10", "starting_structure": "a calculated one from the Alexandria database"}, "ground_state": {"method": "r²SCAN+rVV10", "program": "our DFT code", "energy_above_hull_meV_per_atom": 31, "magnetic_order": "ferromagnetic", "kind_of_order_is_decided_in_this_method": false}, "notes_on_the_results": {"notes": ["The remaining notes are on the crystal's structure and ground state.", "The magnetic order is undecided, since the lowest states are too close to rank with confidence."]}, "run_times": {"this_property": ["Our DFT code, r²SCAN+rVV10 single point with Bader charges (9 atoms, 450 k-points, spin-polarised): 52 s on 16 vCPUs (AMD EPYC)."]}}